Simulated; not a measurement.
{"formula": "Li2ZrO3", "space_group": "C2/c", "property": "elastic stiffness", "method": {"name": "r²SCAN, from the stresses under strains of about 1% with the atoms relaxed, at 0 K", "program": "dft", "known_error": "In our tests of r²SCAN on semiconductors and insulators without moments, the bulk modulus was typically 6% from the measured one (167 crystals), and the shear modulus 4%, mostly too high (57)."}, "notes": ["The constants are the independent ones, in Voigt's notation, with x along a and y in the plane of a and b.", "The first three moduli are a polycrystal's, as Hill's means of Reuss's and Voigt's bounds, and they give the sound speeds and the Debye temperature. The hydrostatic bulk modulus is a single crystal's, in the limit of zero pressure. The minimum conductivity is Cahill's estimate of what vibrations alone would carry in the same solid fully disordered, at high temperature, and isn't the crystal's.", "An elastically stable crystal can still have unstable vibrations.", "The remaining notes are on the crystal's structure and ground state.", "The gap in r²SCAN is typically 20 to 30% too narrow, by our tests."], "caution": "Some of these results are doubtful; see the notes after them.", "structure": {"cell": {"a": 5.371, "b": 9.034, "c": 5.397, "beta": 112.03}, "sites": [["Li", "4e", 0, 0.2413, 0.25], ["Li", "4e", 0, 0.925, 0.25], ["Zr", "4e", 0, 0.5913, 0.25], ["O", "4c", 0.25, 0.25, 0], ["O", "8f", 0.2309, 0.4243, 0.5127]], "relaxed_in": "r²SCAN", "starting_structure": "a calculated one from the Materials Project"}, "values": {"bulk_modulus_GPa": 110, "shear_modulus_GPa": 59.0, "young_modulus_GPa": 150, "poisson_ratio": 0.27, "elastically_stable": true, "elastic_constants_GPa": {"C11": 149, "C12": 61.5, "C13": 51.1, "C22": 261, "C23": 87.5, "C33": 318, "C44": 51.0, "C55": 59.1, "C66": 60.3, "C15": 44.9, "C25": -8.2, "C35": 16.3, "C46": -27.9}, "density_g_per_cm3": 4.19, "hydrostatic_bulk_modulus_GPa": 95.3, "bulk_modulus_bounds_GPa": [95.3, 125], "shear_modulus_bounds_GPa": [48.6, 69.3], "universal_anisotropy_index": 2.4, "bulk_over_shear_modulus": 1.87, "young_moduli_along_x_y_z_GPa": [96.5, 205, 280], "linear_compressibilities_along_x_y_z_per_TPa": [7.29, 1.28, 1.92], "longitudinal_sound_speed_km_per_s": 6.72, "transverse_sound_speed_km_per_s": 3.75, "mean_sound_speed_km_per_s": 4.18, "debye_temperature_K": 575, "minimum_lattice_thermal_conductivity_W_per_m_K": 1.7}, "measured": ["Measured: density 4.15 g/cm³.", "Measured: density 4150 kg/m³ (298 K, theoretical density)."], "ground_state": {"method": "r²SCAN", "program": "dft", "energy_above_hull_meV_per_atom": 0, "magnetic_order": "none"}, "notes_on_the_results": {"notes": ["The crystal is so anisotropic that its polycrystal's shear modulus, and what follows from that, is only a rough guide."]}, "run_times": {"this_property": ["r²SCAN relaxation in a fixed cell for the elastic constants, 8 runs (12 atoms, 160 k-points): from 5 s (5 steps) to 18 s (7 steps) on 16 vCPUs (AMD EPYC), summing to 76 s.", "r²SCAN relaxation in a fixed cell for the elastic constants (12 atoms, 160 k-points, 7 steps): 24 s on 4 vCPUs (AMD EPYC 9R45).", "Together these used 22 vCPU-minutes."]}}